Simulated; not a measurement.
{"title": "Solution and diffusion of Br in amorphous TiSi", "host": "amorphous TiSi", "guest": "Br", "method": "Plane-wave PAW DFT in VASP 6.6.1, as means over periodic cells of 100 to 120 atoms that learned potentials quenched. The learned potential PET-MAD-S 1.6 mapped the guest's sites and hops. r²SCAN chose among them, and relaxed the lowest site and the highest saddle. PBEsol and RPBE are single points on those structures, scaled to their own volumes of the host, and may themselves prefer others. The searches, relaxations and vibrations used 400 eV, the k-point (¼, ¼, ¼), Gaussian smearing of 0.15 eV and, for most elements, cheaper PAW files. The final single points used 500 eV, a shifted 2×2×2 mesh and smearing of 0.1 eV, extrapolated to none, with the files Si, Ti_sv, Br_GW. Atoms were moved without spin. r²SCAN's final run was repeated from starting moments for the glass alone, and for another structure if that or a rough test of its own gained over 0.01 eV. The lower counts, and the other methods have no spin. r²SCAN favours moments, so a few μB in a cell needn't mean that the real glass is magnetic. The potential's own forces on the glass alone were subtracted from it, and we added weak springs against the glass's rearrangements, which it puts too low. Sites and tops were ranked by DFT's single points, less the potential's estimate of their further relaxation, and it also chose the steps of DFT's relaxations. The highest saddle was converged on DFT's forces, has a negative curvature along its mode, and was relaxed to both sides. The energies of the other sites and tops are r²SCAN's single points at structures that the potential relaxed, and so are too high, and can lie over the converged saddle. The chain's neighbours and jumps are all the potential's, and its sample of places is spread evenly over the potential's ranking.", "lab_check": "This sort of case hasn't been checked against measurements. For H in metallic glasses, the same calculation mostly gave barriers that were too high, by 30 to 80%, and too low a D.", "known_errors": "Six cells with H, O or F were repeated in r²SCAN in four ways: on a 3×3×3 mesh, at 600 eV with more exact PAW files, relaxed on the final settings, and in a second program (our DFT code). The activation energy of diffusion moved by at most 0.08 eV or 6%, and the solution energy by at most 0.03 eV or 14% for H, and 0.11 eV or 3% for O and F. The search can err by more. A harder map, from another seed, changed neither energy in three cells with H. In six with O or F it left the solution energy alone, and changed the activation energy by −7 to +3%, or once by −13% through a fall of the glass's own. In three with Cl it moved the solution energy by −0.9 to +0.2 eV (up to 70%), and the activation energy by −8 to +39%. Relaxing four more sites in DFT gave a lower total energy in 2 of 12 cells with O or F, by 8 and 24% of the activation energy, perhaps through falls of the glass's own. No other guest had these tests. They came before a further search, with the guest in each host atom's place, which a cell names if it had it. Between the cells of one glass, the activation energy of diffusion has a standard deviation of about 15%. The solution energy's is 0.06 eV for H in alloys and 0.2 eV in nitrides and carbides (of a typical 0.4 eV), 0.2 to 0.3 eV for N, O and F (about 10%), 0.3 to 0.4 eV for B, C and Cl (35 to 50%), and 0.2, 0.45 and 0.7 eV for He, S and Ar (about 20%). Br's is 0.7 eV, as large as its typical value. A smaller difference between two hosts may be chance.", "the_host": {"cells": "3 periodic cells with no surface, chosen from four or five for a low energy and no strong Bragg peak, though so small a cell can be partly ordered or demixed. Learned potentials quenched them from the melt (NEP89, under 1 GPa, at about 2, 10 and 30 K/ps). The learned PET-MAD-S 1.6 annealed each briefly and kept whichever of 450 or more local disturbances, swaps of unlike atoms among them, lowered it, and r²SCAN relaxed it to about zero stress, in our DFT code, which also gave its density and modulus. Such a glass can still settle further, and a deposited film can be more porous, less pure or crystalline.", "atoms_in_a_cell": {"Si": 54, "Ti": 54}, "density_g_cm3": 4.21, "rough_bulk_modulus_GPa": 140.0}, "definitions": "The guest is one added, neutral atom in a cell of fixed size. No atom is taken out, so a slow reaction with the film could end lower. Its solution energy is that of the lowest site found, over the glass and one atom's share of Br₂ gas, in the same method. The activation energy of permeation is that of the highest saddle on the lowest chain of hops found that repeats without end, in whichever direction is easiest, from the same zero, and can be negative. That of diffusion is the difference of the two. Both are for a dilute guest that has found the lowest site, with no pores, surfaces or other guests, and none of the three includes vibrations. A chain restores the glass once in each period, so any easier way that leaves it changed, as by trading places with its atoms, is missed. Sites at which the potential shows that the glass has had a fall of its own aren't used. Where DFT still finds that the glass's moves at the site or the saddle lower it without the guest, that energy counts from the lower glass. The guest's own damage can hide such a fall, and none is taken out of the total energies of the chain and the other places. Vibrations are the guest's own, harmonic, with the host held, and at the saddle the two highest count. All three can be real there, since the unstable mode also moves the host. A zero-point term is to be added to its energy. D can be off by several orders of magnitude, and by most when cold. It's the chain's mean squared jump times the quantum harmonic rate from the lowest site over the highest saddle, with no tunnelling, no other sites filled and no other saddles. Its mean over the cells is geometric. A partial volume comes from the rise in pressure and the host's rough bulk modulus, and so does the estimated change at a relaxed volume, which isn't included in any value. Neighbours are at most 15% farther than the nearest atom, or 28% once each distance is divided by the sum of the two covalent radii. atoms_near gives the x, y and z from the guest, in Å, of the atoms within 3.4 Å. Charges are Bader's.", "means_over_the_cells": {"solution_energy_eV": {"r²SCAN": 0.38, "PBEsol": 0.09, "RPBE": 0.79}, "activation_energy_of_permeation_eV": {"r²SCAN": 3.45, "PBEsol": 3.1, "RPBE": 3.56}, "activation_energy_of_diffusion_eV": {"r²SCAN": 3.07, "PBEsol": 3.01, "RPBE": 2.77}, "zero-point_terms_eV": {"r²SCAN": {"solution_energy": 0.02, "activation_energy_of_permeation": 0.02, "activation_energy_of_diffusion": -0.01}}, "log10_of_D_in_m²_per_s": {"25 °C": {"r²SCAN": -58.9, "PBEsol": -57.9, "RPBE": -53.8, "spread": 5.1}, "100 °C": {"r²SCAN": -48.5, "PBEsol": -47.7, "RPBE": -44.4, "spread": 4.1}, "400 °C": {"r²SCAN": -30.0, "PBEsol": -29.6, "RPBE": -27.8, "spread": 2.3}}, "log10_of_the_ideal_gas's_pressure_in_bar_that_half_fills_the_lowest_site": {"25 °C": {"r²SCAN": 23.2, "PBEsol": 13.5, "RPBE": 37.2, "spread": 23.7}, "100 °C": {"r²SCAN": 20.5, "PBEsol": 12.7, "RPBE": 31.7, "spread": 19.0}, "400 °C": {"r²SCAN": 15.5, "PBEsol": 11.2, "RPBE": 21.7, "spread": 10.5}}}, "methods_agree_on_the_sign_of": {"solution_energy": true, "activation_energy_of_permeation": true}, "methods'_spread_as_a_%_of_the_activation_energy_of_diffusion": 10, "by_cell": {"cell 1": {"search": "On the potential, 220 starts, 100 shakes of the lower sites and 541 rough paths gave sites at 113 places over 1 Å apart, and 44 saddles. No saddles were found to join 20 of the paths that were refined, which count by their highest points. In its further search for the lowest site, 540 starts had the guest in a host atom's place, and that atom in a hole beside it.", "solution_energy_eV": {"PBEsol": 0.16, "RPBE": 0.81}, "activation_energy_of_permeation_eV": {"r²SCAN": 3.58, "PBEsol": 3.19, "RPBE": 3.58}, "activation_energy_of_diffusion_eV": {"r²SCAN": 3.21, "PBEsol": 3.03, "RPBE": 2.76}, "r²SCAN": {"lowest_site": {"neighbours_Å": "Ti 2.56, Ti 2.58, Ti 2.61, Ti 2.62, Ti 2.77, Ti 2.83", "charge_e": -0.91, "cell's_moment_μB": {"with_the_guest": 0.0, "glass_alone": 0.0}, "wavenumbers_per_cm": "133, 177, 187", "partial_volume_Å³": 21.1, "estimated_change_at_a_relaxed_volume_eV": -0.16, "host's_largest_move_Å": "Si 3.54", "without_the_guest": "the glass relaxes to another state, at +1.21 eV on the searches' settings", "atoms_near": "Ti 1.06 -2.08 -1.05; Ti -2.06 -1.54 0.25; Ti -1.62 0.27 -2.03; Ti 0.33 2.54 0.57; Ti 2.26 -0.49 1.53; Ti 1.37 0.97 -2.28; Si -2.48 1.75 0.22; Si 3.13 -0.27 -0.90; Si 0.43 -1.45 3.03"}, "highest_saddle": {"neighbours_Å": "Ti 2.43, Si 2.53, Ti 2.64, Si 2.68, Ti 2.79, Ti 2.80, Ti 2.82", "charge_e": -0.82, "cell's_moment_μB": {"with_the_guest": 0.0, "glass_alone": 0.0}, "wavenumbers_per_cm": "101, 154, 233", "partial_volume_Å³": 29.7, "estimated_change_at_a_relaxed_volume_eV": -0.3, "host's_largest_move_Å": "Si 2.00", "without_the_guest": "the glass relaxes back", "atoms_near": "Ti 0.81 2.28 -0.21; Si -1.12 -2.27 0.11; Ti -2.11 -0.46 -1.52; Si 2.42 0.16 1.14; Ti 0.84 -2.33 -1.27; Ti 2.39 -0.05 -1.45; Ti -1.02 1.30 2.29; Si 0.49 1.46 -2.68; Si -1.69 2.16 -1.45; Si -2.79 1.38 0.49; Ti -0.36 -1.52 3.02"}, "total_energies_over_the_lowest_site's_on_the_searches'_settings_eV": {"an_even_sample_of_the_places": [["1 Si, 6 Ti", 1.25], ["2 Si, 4 Ti", 1.63], ["2 Si, 3 Ti", 1.66], ["3 Si, 4 Ti", 2.26], ["2 Si, 4 Ti", 2.41], ["1 Si, 4 Ti", 2.76], ["4 Ti", 3.19], ["1 Si, 5 Ti", 3.33], ["1 Si, 4 Ti", 3.78], ["2 Si, 4 Ti", 4.03]], "one_period_of_the_chain": [{"from": "1 Si, 5 Ti", "site_eV": 2.46, "jump_Å": 3.0, "through": "2 Si, 5 Ti", "converged_saddle_eV": 3.23}, {"from": "2 Si, 5 Ti", "site_eV": 2.61, "jump_Å": 0.6, "saddle": "none on the potential"}, {"from": "2 Si, 4 Ti", "site_eV": 2.71, "jump_Å": 1.7, "through": "1 Si, 4 Ti", "rough_path's_top_eV": 3.13}, {"from": "2 Si, 5 Ti", "site_eV": 3.03, "jump_Å": 0.4, "through": "1 Si, 4 Ti", "top_eV": 3.26}, {"from": "1 Si, 3 Ti", "site_eV": 2.93, "jump_Å": 1.3, "through": "1 Si, 4 Ti", "top_eV": 3.12}, {"from": "3 Si, 5 Ti", "site_eV": 2.95, "jump_Å": 0.6, "through": "1 Si, 4 Ti", "rough_path's_top_eV": 3.2}, {"from": "1 Si, 4 Ti", "site_eV": 2.62, "jump_Å": 0.1, "through": "2 Si, 4 Ti", "top_eV": 3.21}, {"from": "2 Si, 4 Ti", "site_eV": 3.24, "jump_Å": 2.3, "through": "4 Ti", "top_eV": 3.28}, {"from": "2 Si, 4 Ti", "site_eV": 2.38, "jump_Å": 0.2, "through": "2 Si, 4 Ti", "top_eV": 2.39}, {"from": "2 Si, 4 Ti", "site_eV": 1.64, "jump_Å": 1.4, "through": "2 Si, 4 Ti", "top_eV": 1.77}, {"from": "1 Si, 4 Ti", "site_eV": 1.57, "jump_Å": 1.9, "through": "2 Si, 4 Ti", "rough_path's_top_eV": 2.5}, {"from": "2 Si, 3 Ti", "site_eV": 1.66, "jump_Å": 1.2, "through": "2 Si, 4 Ti", "top_eV": 1.97}, {"from": "2 Si, 3 Ti", "site_eV": 1.98, "jump_Å": 1.1, "through": "2 Si, 4 Ti", "rough_path's_top_eV": 2.2}, {"from": "2 Si, 4 Ti", "site_eV": 2.13, "jump_Å": 2.5, "through": "2 Si, 4 Ti", "rough_path's_top_eV": 2.03}, {"from": "1 Si, 5 Ti", "site_eV": 0.94, "jump_Å": 0.4, "through": "1 Si, 5 Ti", "top_eV": 1.96}, {"from": "1 Si, 5 Ti", "site_eV": 1.84, "jump_Å": 0.5, "through": "1 Si, 5 Ti", "top_eV": 2.61}, {"from": "5 Ti", "site_eV": 2.32, "jump_Å": 1.1, "through": "1 Si, 3 Ti", "top_eV": 3.35}, {"from": "2 Si, 3 Ti", "site_eV": 3.06, "jump_Å": 1.9, "through": "2 Si, 4 Ti", "rough_path's_top_eV": 3.07}, {"from": "1 Si, 4 Ti", "site_eV": 2.87, "jump_Å": 2.8, "through": "1 Si, 3 Ti", "converged_saddle_eV": 3.09}, {"from": "1 Si, 4 Ti", "site_eV": 2.4, "jump_Å": 2.1, "through": "3 Ti", "top_eV": 3.32}]}}}, "cell 2": {"search": "On the potential, 220 starts, 100 shakes of the lower sites and 552 rough paths gave sites at 106 places over 1 Å apart, and 42 saddles. No saddles were found to join 12 of the paths that were refined, which count by their highest points. In its further search for the lowest site, 540 starts had the guest in a host atom's place, and that atom in a hole beside it.", "solution_energy_eV": {"PBEsol": 0.22, "RPBE": 0.99}, "activation_energy_of_permeation_eV": {"r²SCAN": 3.78, "PBEsol": 3.56, "RPBE": 3.99}, "activation_energy_of_diffusion_eV": {"r²SCAN": 3.27, "PBEsol": 3.34, "RPBE": 3.0}, "r²SCAN": {"lowest_site": {"neighbours_Å": "Ti 2.49, Ti 2.51, Ti 2.55, Ti 2.60, Ti 2.68", "charge_e": -0.84, "cell's_moment_μB": {"with_the_guest": 0.0, "glass_alone": 0.0}, "wavenumbers_per_cm": "169, 191, 225", "partial_volume_Å³": 21.7, "estimated_change_at_a_relaxed_volume_eV": -0.17, "host's_largest_move_Å": "Si 1.98", "without_the_guest": "the glass relaxes to another state, at +1.06 eV on the searches' settings", "atoms_near": "Ti 0.60 -1.04 -2.19; Ti -0.26 1.73 -1.80; Ti 2.21 1.26 -0.19; Ti 1.97 -1.59 0.57; Ti -1.70 -0.58 1.99; Si -1.42 2.11 1.75; Si 0.84 -1.18 2.78; Si -3.05 -0.42 -0.63; Si -0.18 -2.96 1.50"}, "highest_saddle": {"neighbours_Å": "Ti 2.40, Ti 2.42, Ti 2.47, Ti 2.68, Ti 3.00", "charge_e": -0.86, "cell's_moment_μB": {"with_the_guest": 0.83, "glass_alone": 0.0}, "wavenumbers_per_cm": "42, 173, 257", "partial_volume_Å³": 29.1, "estimated_change_at_a_relaxed_volume_eV": -0.28, "host's_largest_move_Å": "Si 2.49", "without_the_guest": "the glass relaxes to another state, at +1.64 eV on the searches' settings", "atoms_near": "Ti -1.39 -1.93 0.36; Ti 1.83 1.04 -1.19; Ti -0.10 1.86 1.62; Ti -2.58 0.73 -0.10; Ti 0.75 -2.35 -1.71; Si -1.68 -1.21 -2.19; Si -1.99 -0.30 2.31; Ti -1.07 1.39 -2.63; Si -1.33 3.06 -0.20"}, "total_energies_over_the_lowest_site's_on_the_searches'_settings_eV": {"an_even_sample_of_the_places": [["8 Ti", 1.05], ["5 Ti", 1.13], ["2 Si, 6 Ti", 1.93], ["4 Ti", 1.7], ["1 Si, 6 Ti", 2.2], ["1 Si, 4 Ti", 2.17], ["2 Si, 5 Ti", 3.01], ["2 Si, 5 Ti", 3.08], ["1 Si, 4 Ti", 3.55], ["2 Si, 5 Ti", 3.73]], "one_period_of_the_chain": [{"from": "6 Ti", "site_eV": 2.28, "jump_Å": 2.4, "through": "5 Ti", "converged_saddle_eV": 3.23}, {"from": "7 Ti", "site_eV": 1.26, "jump_Å": 0.2, "saddle": "none on the potential"}, {"from": "7 Ti", "site_eV": 1.35, "jump_Å": 2.5, "through": "1 Si, 5 Ti", "top_eV": 3.33}, {"from": "1 Si, 6 Ti", "site_eV": 2.65, "jump_Å": 0.2, "saddle": "none on the potential"}, {"from": "6 Ti", "site_eV": 2.72, "jump_Å": 1.4, "through": "1 Si, 5 Ti", "top_eV": 2.67}, {"from": "5 Ti", "site_eV": 2.06, "jump_Å": 0.4, "saddle": "none on the potential"}, {"from": "1 Si, 7 Ti", "site_eV": 1.91, "jump_Å": 0.7, "through": "1 Si, 7 Ti", "top_eV": 2.13}, {"from": "1 Si, 6 Ti", "site_eV": 1.95, "jump_Å": 2.1, "through": "6 Ti", "rough_path's_top_eV": 2.47}, {"from": "1 Si, 5 Ti", "site_eV": 1.84, "jump_Å": 0.2, "through": "1 Si, 5 Ti", "top_eV": 1.79}, {"from": "1 Si, 6 Ti", "site_eV": 1.71, "jump_Å": 0.6, "saddle": "none on the potential"}, {"from": "7 Ti", "site_eV": 0.89, "jump_Å": 0.3, "through": "7 Ti", "top_eV": 1.13}, {"from": "7 Ti", "site_eV": 0.98, "jump_Å": 0.2, "through": "6 Ti", "top_eV": 1.23}, {"from": "1 Si, 6 Ti", "site_eV": 0.51, "jump_Å": 1.6, "through": "5 Ti", "top_eV": 1.23}, {"from": "5 Ti", "site_eV": 0.85, "jump_Å": 0.1, "through": "5 Ti", "top_eV": 1.0}, {"from": "5 Ti", "site_eV": 0.94, "jump_Å": 0.1, "through": "5 Ti", "top_eV": 1.02}, {"from": "5 Ti", "site_eV": 1.09, "jump_Å": 0.5, "saddle": "none on the potential"}, {"from": "1 Si, 5 Ti", "site_eV": 1.66, "jump_Å": 1.5, "through": "2 Si, 4 Ti", "top_eV": 1.86}, {"from": "4 Ti", "site_eV": 1.36, "jump_Å": 1.1, "through": "1 Si, 5 Ti", "top_eV": 2.93}, {"from": "1 Si, 4 Ti", "site_eV": 2.96, "jump_Å": 1.4, "through": "1 Si, 4 Ti", "top_eV": 3.11}, {"from": "1 Si, 4 Ti", "site_eV": 2.97, "jump_Å": 1.9, "through": "1 Si, 5 Ti", "top_eV": 2.99}, {"from": "7 Ti", "site_eV": 0.32, "jump_Å": 0.0, "through": "7 Ti", "top_eV": 0.34}, {"from": "7 Ti", "site_eV": 0.41, "jump_Å": 1.7, "through": "1 Si, 6 Ti", "top_eV": 2.15}, {"from": "5 Ti", "site_eV": 1.62, "jump_Å": 0.8, "through": "5 Ti", "top_eV": 2.58}]}}}, "cell 3": {"search": "On the potential, 220 starts, 100 shakes of the lower sites and 605 rough paths gave sites at 97 places over 1 Å apart, and 51 saddles. No saddles were found to join 21 of the paths that were refined, which count by their highest points. In its further search for the lowest site, 540 starts had the guest in a host atom's place, and that atom in a hole beside it.", "activation_energy_of_permeation_eV": {"r²SCAN": 2.97, "PBEsol": 2.54, "RPBE": 3.11}, "activation_energy_of_diffusion_eV": {"PBEsol": 2.66, "RPBE": 2.54}, "r²SCAN": {"lowest_site": {"neighbours_Å": "Ti 2.53, Ti 2.56, Ti 2.56, Ti 2.62, Ti 2.70, Ti 2.71, Ti 3.23", "charge_e": -0.94, "cell's_moment_μB": {"with_the_guest": 0.0, "glass_alone": 0.0}, "wavenumbers_per_cm": "154, 170, 218", "partial_volume_Å³": 25.4, "estimated_change_at_a_relaxed_volume_eV": -0.22, "host's_largest_move_Å": "Si 4.02", "without_the_guest": "the glass relaxes to another state, at +0.63 eV on the searches' settings", "atoms_near": "Ti 1.95 -1.47 -0.66; Ti -0.97 2.18 0.92; Ti 0.34 -1.88 1.71; Ti -1.95 -1.66 -0.53; Ti -0.68 0.21 -2.60; Ti 1.74 1.49 -1.45; Ti 2.68 1.13 1.39; Si -0.42 2.74 -1.71; Si -3.15 0.69 0.53; Si -0.01 -3.23 -0.78; Si -1.93 0.54 2.70"}, "highest_saddle": {"neighbours_Å": "Ti 2.42, Ti 2.52, Ti 2.55, Ti 2.56, Si 2.56, Si 2.77, Ti 2.77", "charge_e": -0.95, "cell's_moment_μB": {"with_the_guest": 0.0, "glass_alone": 0.0}, "wavenumbers_per_cm": "161, 202, 226", "partial_volume_Å³": 26.7, "estimated_change_at_a_relaxed_volume_eV": -0.24, "host's_largest_move_Å": "Si 1.20", "without_the_guest": "the glass relaxes back", "atoms_near": "Ti 1.11 2.14 -0.25; Ti 0.24 0.89 2.34; Ti -2.22 1.23 0.29; Ti 0.95 -2.37 0.14; Si -1.31 0.01 -2.21; Si -1.80 -1.93 0.83; Ti 1.55 -0.16 -2.29; Si 2.78 -0.52 0.15; Si 0.10 -1.71 2.88"}, "total_energies_over_the_lowest_site's_on_the_searches'_settings_eV": {"an_even_sample_of_the_places": [["1 Si, 5 Ti", 1.27], ["4 Ti", 2.11], ["1 Si, 4 Ti", 1.52], ["6 Ti", 2.09], ["1 Si, 6 Ti", 2.49], ["1 Si, 7 Ti", 2.61], ["1 Si, 5 Ti", 2.89], ["1 Si, 4 Ti", 3.18], ["3 Si, 4 Ti", 4.23], ["3 Ti", 4.73]], "one_period_of_the_chain": [{"from": "1 Si, 4 Ti", "site_eV": 3.0, "jump_Å": 2.3, "through": "2 Si, 5 Ti", "converged_saddle_eV": 2.77}, {"from": "1 Si, 6 Ti", "site_eV": 1.34, "jump_Å": 2.2, "through": "4 Ti", "top_eV": 2.86}, {"from": "1 Si, 4 Ti", "site_eV": 1.52, "jump_Å": 2.2, "through": "3 Si, 6 Ti", "top_eV": 2.99}, {"from": "3 Si, 5 Ti", "site_eV": 2.96, "jump_Å": 1.3, "through": "1 Si, 5 Ti", "top_eV": 2.97}, {"from": "1 Si, 5 Ti", "site_eV": 2.41, "jump_Å": 1.4, "through": "2 Si, 4 Ti", "rough_path's_top_eV": 2.97}, {"from": "2 Si, 6 Ti", "site_eV": 2.05, "jump_Å": 0.2, "through": "2 Si, 6 Ti", "top_eV": 2.12}, {"from": "3 Si, 5 Ti", "site_eV": 1.87, "jump_Å": 1.7, "through": "2 Si, 5 Ti", "rough_path's_top_eV": 2.89}, {"from": "2 Si, 5 Ti", "site_eV": 2.7, "jump_Å": 0.3, "through": "1 Si, 4 Ti", "rough_path's_top_eV": 2.95}, {"from": "3 Si, 4 Ti", "site_eV": 2.27, "jump_Å": 2.8, "through": "1 Si, 4 Ti", "rough_path's_top_eV": 2.76}, {"from": "2 Si, 6 Ti", "site_eV": 1.84, "jump_Å": 0.2, "through": "3 Si, 5 Ti", "top_eV": 1.86}, {"from": "3 Si, 5 Ti", "site_eV": 1.81, "jump_Å": 1.6, "through": "1 Si, 4 Ti", "top_eV": 2.61}, {"from": "2 Si, 4 Ti", "site_eV": 2.41, "jump_Å": 1.4, "through": "3 Ti", "converged_saddle_eV": 2.61}, {"from": "3 Ti", "site_eV": 3.12, "jump_Å": 0.6, "through": "2 Si, 4 Ti", "converged_saddle_eV": 2.64}, {"from": "1 Si, 4 Ti", "site_eV": 2.4, "jump_Å": 2.1, "through": "3 Si, 6 Ti", "rough_path's_top_eV": 2.74}, {"from": "2 Si, 5 Ti", "site_eV": 1.59, "jump_Å": 1.8, "through": "1 Si, 4 Ti", "rough_path's_top_eV": 3.07}, {"from": "1 Si, 4 Ti", "site_eV": 2.68, "jump_Å": 2.4, "through": "1 Si, 4 Ti", "top_eV": 2.73}, {"from": "1 Si, 5 Ti", "site_eV": 1.58, "jump_Å": 2.3, "through": "4 Ti", "top_eV": 2.89}, {"from": "1 Si, 4 Ti", "site_eV": 1.99, "jump_Å": 0.1, "through": "1 Si, 4 Ti", "top_eV": 2.09}, {"from": "1 Si, 4 Ti", "site_eV": 2.09, "jump_Å": 0.2, "through": "1 Si, 4 Ti", "top_eV": 2.37}, {"from": "1 Si, 4 Ti", "site_eV": 2.1, "jump_Å": 2.0, "through": "1 Si, 4 Ti", "top_eV": 2.71}, {"from": "1 Si, 4 Ti", "site_eV": 2.39, "jump_Å": 1.0, "saddle": "none on the potential"}, {"from": "2 Si, 3 Ti", "site_eV": 2.65, "jump_Å": 1.5, "through": "1 Si, 4 Ti", "converged_saddle_eV": 2.71}, {"from": "1 Si, 4 Ti", "site_eV": 2.62, "jump_Å": 1.6, "saddle": "none on the potential"}, {"from": "6 Ti", "site_eV": 1.56, "jump_Å": 1.1, "through": "1 Si, 5 Ti", "converged_saddle_eV": 2.75}]}}}}, "doubts": ["Some of these results are doubtful; see the notes after them."], "notes_on_the_results": {"doubts": ["In cell 1, at the lowest site one of the host's Si atoms has moved 3.5 Å, to another place. The search can miss lower sites of that sort, and the way to this one wasn't calculated.", "In cell 2, at the lowest site one of the host's Si atoms has moved 2.0 Å, to another place. The search can miss lower sites of that sort, and the way to this one wasn't calculated.", "In cell 3, at the lowest site one of the host's Si atoms has moved 4.0 Å, to another place. The search can miss lower sites of that sort, and the way to this one wasn't calculated.", "In cell 3, a site of the chain moved over 1 Å from all its sites when DFT relaxed it, so the chain may not join there as it does on the potential.", "In cell 3, the motion across the highest saddle is chiefly that of the host's atoms, so the guest's own vibrations give a poor prefactor."]}, "run_times": ["r²SCAN relaxation of the glass alone, in VASP, 3 runs (108 atoms): 544 to 946 s each on 16 vCPUs (AMD EPYC).", "a map of the guest's sites and hops on the learned potential PET-MAD-S 1.6, 3 runs (109 atoms): 4,635 to 10,410 s each on 32 vCPUs (Intel Xeon).", "r²SCAN single points, relaxations and vibrations at the guest's sites, in VASP, 5 runs (109 atoms): 1,140 to 3,548 s each on 32 vCPUs (AMD EPYC).", "final r²SCAN single point without spin, in VASP, 11 runs (108 to 109 atoms): 1,015 to 1,838 s each on 32 vCPUs (AMD EPYC, Intel Xeon).", "final r²SCAN single point with spin, in VASP, 4 runs (108 to 109 atoms): 2,447 to 4,019 s each on 32 vCPUs (AMD EPYC, Intel Xeon).", "r²SCAN single points with and without spin, in VASP, 8 runs (109 atoms): 774 to 1,262 s each on 16 vCPUs (AMD EPYC, Intel Xeon).", "final PBEsol single point without spin, in VASP, 11 runs (108 to 109 atoms): 352 to 471 s each on 32 vCPUs (AMD EPYC, Intel Xeon).", "final RPBE single point without spin, in VASP, 11 runs (108 to 109 atoms): 371 to 474 s each on 32 vCPUs (AMD EPYC, Intel Xeon).", "r²SCAN relaxation of the glass with its guest taken out, in VASP, 29 runs (108 atoms): 679 to 3,393 s each on 16 vCPUs (AMD EPYC, Intel Xeon).", "r²SCAN single points, saddles and vibrations along the guest's chains of hops, in VASP, 3 runs (109 atoms): 11,745 to 27,945 s each on 32 vCPUs (AMD EPYC, Intel Xeon).", "the guest in the host's atoms' places, on the learned potential PET-MAD-S 1.6, 3 runs (109 atoms): 880 to 1,198 s each on 32 vCPUs (AMD EPYC, Intel Xeon).", "r²SCAN single points of the guest's gas or crystal, in VASP (2 atoms): 250 s on 16 vCPUs (Intel Xeon).", "PBEsol single points of the guest's gas or crystal, in VASP (2 atoms): 216 s on 16 vCPUs (AMD EPYC).", "RPBE single points of the guest's gas or crystal, in VASP (2 atoms): 210 s on 16 vCPUs (Intel Xeon)."]}